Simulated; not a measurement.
{"formula": "K4CrPu3S8", "space_group": "R-3m", "property": "band gap", "method": {"name": "HSE06, without phonons or spin–orbit coupling", "program": "dft", "known_error": "We have no test on such magnets, and in our tests on four magnetic dioxides of actinides HSE06 missed the measured gap by 0.3 eV on average."}, "notes": ["Whether the gap is direct is left open, since the calculated cell is nearly 4 copies of a smaller one, whose bands it folds together.", "HSE06 can open a false gap in a magnetic chalcogenide, pnictide or intermetallic compound of V, Cr, Fe, Co or Ni that is really a metal, or make a real gap far too wide: in one of our tests three times the measured one.", "Spin–orbit coupling, which is left out, splits a partly filled f shell, and may change this gap markedly.", "The remaining notes are on the crystal's structure and ground state.", "A partly filled 5f shell has several states in r²SCAN, and a calculation can end in one that is up to 0.1 eV per atom above the lowest, with another gap and another ranking of the magnetic orders.", "r²SCAN puts the filled 5f levels of plutonium too high and the empty ones too low, so the real gap may be much wider than r²SCAN's.", "r²SCAN+rVV10 can choose the wrong magnetic order, or give one to a crystal that really has none."], "caution": "The crystal's structure or ground state is in some doubt; see the notes after the results.", "values": {"band_gap_eV": 1.45, "gap_type": null, "least_direct_gap_eV": null, "band_gap_with_spin_orbit_eV": null}, "structure": {"cell": {"a": 8.025, "c": 21.668}, "sites": [["K", "3a", 0, 0, 0], ["K", "9e", 0.5, 0, 0], ["Cr", "3b", 0, 0, 0.5], ["Pu", "9d", 0.5, 0, 0.5], ["S", "6c", 0, 0, 0.237], ["S", "18h", 0.1545, 0.8455, 0.565]], "relaxed_in": "r²SCAN+rVV10", "starting_structure": "a calculated one from the Alexandria database"}, "ground_state": {"method": "r²SCAN+rVV10", "program": "dft", "energy_above_hull_meV_per_atom": 45, "band_gap_eV": 0.37, "band_gap_with_spin_orbit_eV": 0.25, "magnetic_order": "ferromagnetic", "kind_of_order_is_decided_in_this_method": false}, "notes_on_the_results": {"notes": ["HSE06 with spin–orbit coupling isn't set up here for magnets. The change that the coupling makes in r²SCAN+rVV10 would leave a gap of 1.33 eV, but what it does to this partly filled shell there needn't hold in HSE06.", "The remaining notes are on the crystal's structure and ground state.", "The ground state's moments on plutonium are the spins alone, without the orbital moments that spin–orbit coupling brings. The real moments on plutonium, and their order, may be quite different, or they may vanish.", "The magnetic order is undecided, since the lowest states are too close to rank with confidence.", "The gap depends on the order: in r²SCAN+rVV10 and on the same k-points, another state, with opposed spins and no net moment, has a gap that is 0.08 eV wider.", "A run with spin–orbit coupling can settle in several states, so it was started both afresh and from the saved density of a run without the coupling. The start from the density gives the values with the coupling, since it ended 74 meV per Pu atom below the fresh start, which had no gap, or one under 0.05 eV. These starts can't rule out a still lower state. Each run that read the density was on the DFT code, and its time includes a repeat of the run that saved it."]}, "run_times": {"this_property": ["HSE06 single point with band energies, 2 runs (16 atoms, 25 k-points, bands at 3 k-points, spin-polarised): 3.2 to 3.4 min each on 16 vCPUs (AMD EPYC).", "PBEsol+U single point, 2 runs (16 atoms, 2×2×2 k-mesh, spin-polarised): 28 to 38 s each on 4 vCPUs (Intel Xeon).", "PBEsol+U search for the lowest filling of the orbitals (16 atoms, 2×2×2 k-mesh, spin-polarised, light settings): 2.0 min on 4 vCPUs (Intel Xeon).", "Together these used 2.0 vCPU-hours."]}}